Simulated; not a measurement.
{"formula": "Na2BaAu4", "space_group": "I4/mmm", "property": "relaxed structure and formation energy", "method": {"name": "r²SCAN", "program": "our DFT code", "known_error": "On alloys and other crystals with few anions or none in our tests, it missed measured formation enthalpies by 0.05 eV per atom and volumes by 1.5% on average. Its competing phases and elements may have used any of our builds. Put on one zero, their energies agreed within 0.13 meV per atom in nine of ten, but about one magnetic run in fifty ended in another state."}, "notes": ["A learned potential took the relaxation's first steps, and DFT finished it. No distortion of lower symmetry was looked for, except any that an order of spins or orbitals brings, so the crystal may be unstable against one.", "The values with spin–orbit coupling rest on a further run, with no atom moved. All the others leave it out. In our tests on six compounds, our DFT code and VASP differed by 0.01 eV per atom on average in the coupling's effect on the formation energy.", "The hull is built from a list of measured and predicted phases of these elements, in the same method. Most of those were relaxed by a learned potential and then loosely by DFT, which in a few left the potential's cell as it was.", "In our tests the cohesive energies of 22 transition metals missed by 0.4 eV per atom on average, and a compound carries its elements' errors in proportion.", "The states at the Fermi level are averaged over about 0.1 eV.", "The formation energy is relative to bcc Na, bcc Ba and fcc Au.", "Our list of phases has no other structure of this formula, so none was compared."], "structure": {"cell": {"a": 7.649, "c": 5.503}, "sites": [["Na", "4d", 0, 0.5, 0.25], ["Ba", "2a", 0, 0, 0], ["Au", "8h", 0.3059, 0.3059, 0]], "relaxed_in": "r²SCAN", "before_relaxation": {"source": "a calculated one from the Alexandria database", "space_group": "I4/mmm", "cell": {"a": 7.725, "c": 5.593}, "sites": [["Na", "4d", 0, 0.5, 0.25], ["Ba", "2a", 0, 0, 0], ["Au", "8h", 0.3063, 0.3063, 0]]}}, "values": {"formation_energy_eV_per_atom": -0.533, "energy_above_hull_meV_per_atom": 17, "cohesive_energy_eV_per_atom": 3.09, "band_gap_eV": 0.0, "states_at_fermi_level_per_eV_per_atom": 0.2, "unenhanced_sommerfeld_coefficient_mJ_per_K2_per_mol_of_atoms": 0.46, "density_g_per_cm3": 10.02, "volume_Å3_per_atom": 23.0, "magnetic_order": "none", "formation_energy_with_spin_orbit_eV_per_atom": -0.509, "band_gap_with_spin_orbit_eV": 0.0, "states_at_fermi_level_with_spin_orbit_per_eV_per_atom": 0.21, "dimensions_of_bonding": 3, "is_polar": false, "nearest_neighbours_Å": {"Na–Na": 2.75, "Au–Au": 2.97, "Ba–Au": 3.31}, "neighbours": {"Na": "2 Na at 2.75 Å (180° apart) and 8 Au at 3.09 Å", "Ba": "12 Au (4 at 3.31 and 8 at 3.46 Å)", "Au": "4 Au (2 at 2.97 and 2 at 3.01 Å), 4 Na at 3.09 Å and 3 Ba (1 at 3.31 and 2 at 3.46 Å)"}, "lowest_mixture_of_other_formulas": [{"formula": "NaAu", "space_group": "P6_3/mmc", "share_of_atoms": 0.571, "formation_energy_eV_per_atom": -0.351, "structure_is_from": "Alexandria"}, {"formula": "BaAu2", "space_group": "P6/mmm", "share_of_atoms": 0.429, "formation_energy_eV_per_atom": -0.816, "structure_is_from": "the Materials Project"}], "energy_above_that_mixture_meV_per_atom": 17}, "notes_on_the_results": {"notes": ["The relaxed crystal is itself among the listed phases, one from Alexandria.", "No lower state came from starting with parallel spins.", "Its electrons could fill whole bands, but these overlap the next by at least 1.23 eV."]}, "run_times": {"relaxation_and_ground_state": ["The learned potential PET-MAD, first guess at the structure, which DFT may not use (7 atoms): 20 s on 4 vCPUs (Intel Xeon).", "Our DFT code, r²SCAN single point, 5 runs (7 atoms): from 9 s (4×4×4 k-mesh, spin-polarised) to 20 s (9×9×9 k-mesh) on 4 vCPUs (Intel Xeon), summing to 70 s.", "Our DFT code, r²SCAN relaxation (7 atoms, 256 k-points, 5 steps): 27 s on 4 vCPUs (Intel Xeon).", "Our DFT code, r²SCAN single point with band energies (7 atoms, 7×7×7 k-mesh, bands at 145 k-points): 34 s on 4 vCPUs (Intel Xeon).", "Our DFT code, r²SCAN single point with density of states (7 atoms, 6×6×6 k-mesh, 12×12×12 k-mesh for the density of states): 19 s on 4 vCPUs (Intel Xeon).", "Our DFT code, r²SCAN+SOC single point with density of states (7 atoms, 6×6×6 k-mesh, 12×12×12 k-mesh for the density of states): 12 s on 16 vCPUs (AMD EPYC).", "Together these used 15 vCPU-minutes."]}}